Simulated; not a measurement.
{"material": "amorphous Sc₀.₆Al₀.₄O₀.₉₁N₀.₃₉ on 4H-SiC", "family": "amorphous insulators on GaN and silicon carbide", "design": {"channel": "4H-SiC", "host": "Sc", "guest": "Al", "share": 0.4, "nitrogen": 0.3}, "what": "band alignment of amorphous Sc₀.₆Al₀.₄O₀.₉₁N₀.₃₉ on 4H-SiC(0001)", "method": "The line-up is the mean of 10 stacks in r²SCAN, and the insulator's edges are the median of 6 vibrating cells in dielectric-dependent PBE0. All were quenched with the learned potential PET-MAD. The channel's edges are HSE06's, with spin–orbit coupling. The code is our DFT code, but for the channel's lattice and spin–orbit shift and the permittivity, which are VASP's. The interfaces are abrupt, with no interlayer. A stack has a gap if r²SCAN gives it over 0.3 eV at its one k-point. The others are averaged in, and the barriers are unsound if they are the majority. VASP is version 6.6.1, in our patched build r9 for the channel, and our patched build r10 for the permittivity. Stacks and cells of the glass are tested by their structures, with limits of our own, and those that fail are left out of the means. A stack fails if no chain of bonds leads through its insulator, if it holds a molecule of N₂, or if it partly crystallised. A cell of the glass fails for either of the last two reasons, and also counts as partly crystallised if neighbouring cations' bond-order vectors q₆ overlap by over 0.5 on average. One with a bond between two anions is also run in r²SCAN on 2×2×2 k-points, and fails unless it has a gap of at least 0.5 eV there. Any that fail several tests are counted under only one. The method's own check against measurements was made without these tests. In 1 of the 6 cells of the glass that count, the conduction edge passes over a different number of empty levels in the snapshot than at rest, so its shift with the vibrations is partly a change of level. PET-MAD gives forces in two ways, as the gradient of its energy and by a quicker direct prediction, which needn't agree with it. The glass alone was quenched with the gradient. The stacks, and the glasses in the method's own check against measurements, were quenched with the direct forces. On average, the middles of the stacks' films are 89% as dense as the glass. The optical permittivity is from r²SCAN in VASP.", "check_against_measurements": {"summary": "Barriers for holes were compared with 18 photoemission values from three groups, mostly of simple oxides on GaN. A change of insulator within one group's values was 0.63 eV off, against 1.03 eV for predicting no change, but among the metal oxides alone it was hardly better than predicting no change. Barriers for electrons failed the same check (1.6 eV off, no better than no change), and oxynitrides, the interface's own dipole and the other properties are unchecked.", "properties": {"barrier for holes": {"bar": "missed, with an error in a change of 0.63 eV, where 0.5 was allowed and predicting no change gives 1.03", "least_change_taken_as_resolved": "0.65 eV"}}, "failed": {"barrier for electrons": "an error in a change of 1.63 eV, against a bar of 0.50 and 1.60 for predicting no change"}}, "known_limit": "Against 12 measured cases on GaN and SiC, ten of this method's conduction edges were within about 0.8 eV, as often high as low. MgO's was about 3 eV too low, and that of an oxide of Al and Ti 1.5 eV too high. So a change in the barrier for electrons between insulators was no better than predicting none.", "caveats": ["By our own rule, a cell is partly crystallised if its cations' strongest Bragg peak is over half a perfect crystal's. Glassy ones have 0.15 to 0.4 of it, and some lie between.", "The hybrid's gaps of these glasses can miss those of real films by about 2 eV either way. Silica's is 9.9 eV against a measured 8.9 (Afanas'ev and Stesmans, 2000), and MgO's barriers on GaN are 2.3 eV for holes and 0.1 for electrons, against a measured 1.2 and 2.8 (Supardan and colleagues, 2019)."], "percent_of_stacks_with_a_gap": 100.0, "channel_gap_ev": 3.137, "values": {"electron_barrier_ev": 0.559, "hole_barrier_ev": 0.978, "insulator_gap_ev": 4.674, "density_g_cm3": 3.369, "optical_permittivity": 4.301}, "standard_errors_of_sampling": {"electron_barrier_ev": 0.115, "hole_barrier_ev": 0.154, "insulator_gap_ev": 0.101, "density_g_cm3": 0.018, "optical_permittivity": 0.029}, "tests_of_the_structures": {"stacks": {"calculated": 10, "passed": 10}, "cells_of_the_glass": {"calculated": 6, "passed": 6}}, "definitions": "The barrier for holes is the channel's valence edge less the insulator's, and that for electrons is the insulator's conduction edge less the channel's. By our own rule, the glass's valence edge passes over one filled level for every 20 anions, which in oxides usually puts it 0.2 to 0.7 eV under the highest, and with nitrogen can put it further. Its conduction edge passes over up to as many empty levels that are spread over fewer than ten atoms.", "run_times": ["r²SCAN and HSE06 on the channel's crystal in our DFT code (8 atoms): 8 s on 16 vCPUs (Intel Xeon).", "melt and quench of the insulator on the channel with PET-MAD, 10 runs (289 atoms): 1,029 to 3,092 s each on 16 vCPUs (AMD EPYC, Intel Xeon).", "r²SCAN relaxation of the stack in our DFT code, 10 runs (385 atoms): 173 to 408 s each on 16 vCPUs (AMD EPYC, Intel Xeon).", "melt, quench and vibrations of the glass with PET-MAD, on its energy's gradient, 6 runs (115 atoms): 3,860 to 3,958 s each on 4 vCPUs (AMD EPYC).", "r²SCAN relaxation of the glass in our DFT code, 6 runs (115 atoms): 94 to 267 s each on 16 vCPUs (AMD EPYC).", "levels of the glass in our DFT code, once with HSE06 and twice with dielectric-dependent PBE0, 6 runs (115 atoms): 225 to 533 s each on 16 vCPUs (AMD EPYC)."]}